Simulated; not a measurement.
{"formula": "CaY2Sn9", "space_group": "P4/mmm", "property": "optical response and colour of a metal", "method": {"name": "r²SCAN", "program": "dft", "known_error": "In our tests on 21 metals, its reflectance near 633 nm missed the measured one by 4 percentage points in the median, but by 19 to 28 in copper, TiN and AuAl₂, and in an earlier test by 38 in VN."}, "notes": ["The spectrum is that of independent particles, without local fields or spin–orbit coupling. The free electrons' damping isn't calculated, but taken as 0.1 eV. The transitions between bands are smeared by 0.1 eV, and their lifetimes, which would smooth peaks and dips, are left out.", "A reflectance is a flat surface's at normal incidence, and the colour is that of its mirror reflection in daylight. They and ε are means over polarisations. The film is free-standing and has that mean ε, and the sunlight is AM1.5G. The sphere is far smaller than the wavelength, and a value for a range is a mean over photon energy.", "The lowest plasmon is taken as the first energy at which ε₁ rises through zero with an ε₂ under 2, or under 5 if that zero is sharp. The strongest peak of energy loss can lie far higher. Over 8 eV ε₁ often grazes zero, so the plasmon can be many eV wide, and another zero could have counted. Its energy hasn't been tested against measurement.", "The remaining notes are on the crystal's structure and ground state.", "r²SCAN puts grey tin, the reference for Sn, about 0.1 eV per atom too far below white tin, the metal (against the real difference in Mehl et al., arXiv:2010.07168). So a metal's formation energy can be about 0.1 eV too high for each Sn atom, as our fit to measured intermetallics also finds, with a wide scatter. That changes its energy above the hull only where elemental Sn is a competing phase."], "values": {"unscreened_plasma_energy_of_free_electrons_eV": 6.54, "least_unscreened_plasma_energy_over_polarisations_eV": 6.44, "polarisation_of_plasmon_and_onset": "none, as they are those of the mean ε", "lowest_plasmon_eV": 13.66, "interband_onset_eV": null, "reflectance_percent": {"450 nm": 72, "550 nm": 76, "633 nm": 77, "650 nm": 77}, "permittivity_at_633_nm": {"ε1": -24, "ε2": 24}, "interband_ε2": {"0.5 eV": 83, "0.75 eV": 70, "1 eV": 71, "1.25 eV": 48, "1.5 eV": 38, "2 eV": 23, "3 eV": 11, "5 eV": 6.3}, "plasmonic_quality_−ε1/ε2_at_633_nm": 0.97, "colour_CIELAB": {"L*": 90, "a*": 0, "b*": 3, "C*": 3}, "sunlight_absorbed_by_an_opaque_piece_percent": 22, "daylight_through_a_10_nm_film_percent": 17, "width_of_hyperbolic_range_eV": 0.0, "absorption_of_a_small_sphere_in_water_um2_per_um3": {"400 to 700 nm": 11, "700 to 1350 nm": 2.2}, "mean_interband_ε2_from_800_to_2500_nm": 61}, "structure": {"cell": {"a": 4.706, "c": 14.156}, "sites": [["Ca", "1a", 0, 0, 0], ["Y", "2g", 0, 0, 0.3358], ["Sn", "1c", 0.5, 0.5, 0], ["Sn", "2e", 0, 0.5, 0.5], ["Sn", "2h", 0.5, 0.5, 0.3335], ["Sn", "4i", 0, 0.5, 0.1683]], "relaxed_in": "r²SCAN", "starting_structure": "a calculated one from the Alexandria database"}, "ground_state": {"method": "r²SCAN", "program": "dft", "energy_above_hull_meV_per_atom": 68, "magnetic_order": "none"}, "notes_on_the_results": {"notes": ["The free electrons' plasma energy is 6.54 eV (6.4 across c and 6.7 along c). With the transitions between bands, the lowest plasmon lies at 13.66 eV, where the mean ε₁ rises through zero and ε₂, with the free electrons' part, is 0.15.", "The mean ε₂ of the transitions between bands is already over 1 at 0.3 eV, the lowest energy that is looked at, so no onset is given. A clear window, in which it stays under 1 just above the plasmon, is looked for only where the plasmon lies under 5 eV.", "The absorption of a small sphere of it in water has no strong, clear peak between 0.5 and 5 eV, but rises to 78 μm² per μm³ by 5 eV. The sphere's plasmon needs ε₁ near −3.5 and a small ε₂."]}, "run_times": {"this_property": ["r²SCAN single point with independent-particle optics (12 atoms, 243 k-points, 183 bands, k·p interpolation between the k-points): 3.4 min on 4 vCPUs (Intel Xeon)."]}}